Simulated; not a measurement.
{"formula": "NaYIn4S8", "space_group": "R3m", "property": "effective masses", "method": {"name": "r²SCAN without spin–orbit coupling or phonons, as the bare bands' conductivity masses, averaged over each edge's carriers at 300 K", "program": "The DFT code and BoltzTraP2 26.3.1", "known_error": "In our tests against HSE06 with spin–orbit coupling, r²SCAN's mean masses were 8% off for the electrons of 12 semiconductors and 13% off for the holes of nine, which were mostly too light."}, "notes": ["A carrier's mass is the harmonic mean over directions.", "The distance to the next band is the least at one k-point, among the states within 0.1 eV of the edge.", "Spin–orbit coupling on its heavy atoms can change the masses markedly.", "Coordinates of k are in the reciprocal axes of the conventional cell."], "structure": {"cell": {"a": 7.791, "c": 19.314}, "sites": [["Na", "3a", 0, 0, 0], ["Y", "3a", 0, 0, 0.3657], ["In", "3a", 0, 0, 0.7489], ["In", "9b", 0.1584, 0.8416, 0.2082], ["S", "3a", 0, 0, 0.1339], ["S", "3a", 0, 0, 0.6134], ["S", "9b", 0.1575, 0.8425, 0.4599], ["S", "9b", 0.1759, 0.8241, 0.9485]], "relaxed_in": "r²SCAN", "starting_structure": "a calculated one from the Alexandria database"}, "values": {"electron_mass_mₑ": 0.16, "electron_masses_by_direction_mₑ": {"in the ab plane": 0.18, "along c": 0.14}, "electron_density_of_states_mass_mₑ": 0.16, "effective_density_of_conduction_states_at_300_K_per_cm3": 1.5e+18, "conduction_bottom_at": "Γ", "distance_to_the_next_conduction_band_eV": 1.08, "hole_mass_mₑ": 2.5, "hole_masses_by_direction_mₑ": {"in the ab plane": 2.0, "along c": 5.0}, "hole_density_of_states_mass_mₑ": 12, "effective_density_of_valence_states_at_300_K_per_cm3": 1.1e+21, "valence_top_at": "near k = (0.19, 0, 0.75)", "distance_to_the_next_valence_band_eV": 0.0}, "ground_state": {"method": "r²SCAN", "program": "dft", "energy_above_hull_meV_per_atom": 51, "magnetic_order": "none"}, "notes_on_the_results": {"notes": ["The valence band comes within 0.02 eV of its top at Γ too.", "The remaining notes are on the crystal's structure and ground state.", "At its size, the gap in r²SCAN is typically 20 to 40% too narrow, by our tests, and can be under half the real one."]}, "run_times": {"this_property": ["r²SCAN single point with band energies, 2 runs (14 atoms, 3×3×3 k-mesh): 11 s (bands at 1 k-point) and 29 s (bands at 28 k-points) on 4 vCPUs (Intel Xeon).", "r²SCAN single point with band energies, 5 runs (14 atoms, 3×3×3 k-mesh): from 23 s (bands at 168 k-points) to 64 s (bands at 320 k-points) on 16 vCPUs (Intel Xeon), summing to 3.3 min.", "BoltzTraP2, band interpolation and Boltzmann transport (14 atoms, 10 bands, 566 irreducible k-points): 14 s on 4 vCPUs (AMD EPYC).", "Together these used 57 vCPU-minutes."]}}